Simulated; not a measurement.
{"material": "amorphous B₀.₉Hf₀.₁O₁.₅₅ on GaN", "family": "amorphous insulators on GaN and silicon carbide", "design": {"channel": "GaN", "host": "B", "guest": "Hf", "share": 0.1, "nitrogen": 0}, "what": "one periodic stack of amorphous B₀.₉Hf₀.₁O₁.₅₅ and GaN(0001), with two interfaces", "formula": "Ga120Hf5B46H18N120O88", "method": "Quenched from the melt with the learned potential PET-MAD, and partly relaxed in r²SCAN with the channel's inner planes held. The barriers use this stack's line-up, HSE06 edges for the channel, and dielectric-dependent PBE0 edges for the vibrating glass. The channel is two mirrored halves, whose backs are capped with hydrogen and face each other across a gap.", "check_against_measurements": {"summary": "Barriers for holes were compared with 18 photoemission values from three groups, mostly of simple oxides on GaN. A change of insulator within one group's values was 0.63 eV off, against 1.03 eV for predicting no change, but among the metal oxides alone it was hardly better than predicting no change. Barriers for electrons failed the same check (1.6 eV off, no better than no change), and oxynitrides, the interface's own dipole and the other properties are unchecked.", "properties": {"barrier for holes": {"bar": "missed, with an error in a change of 0.63 eV, where 0.5 was allowed and predicting no change gives 1.03", "least_change_taken_as_resolved": "0.65 eV"}}, "failed": {"barrier for electrons": "an error in a change of 1.63 eV, against a bar of 0.50 and 1.60 for predicting no change"}}, "caveats": ["The hybrid's gaps of these glasses can miss those of real films by about 2 eV either way. Silica's is 9.9 eV against a measured 8.9 (Afanas'ev and Stesmans, 2000), and MgO's barriers on GaN are 2.3 eV for holes and 0.1 for electrons, against a measured 1.2 and 2.8 (Supardan and colleagues, 2019)."], "caution": "Some of these results are doubtful; see the notes after them.", "quench_ps": 13.8, "barriers_ev": {"electrons": 5.097, "holes": 1.218}, "r2scan_gap_at_one_k_point_ev": 0.268, "largest_force_left_ev_angstrom": 0.136, "structure_from_learned_potential": {"lattice_angstrom": [[9.567, 5.524, 0.0], [-9.567, 5.524, 0.0], [0.0, 0.0, 47.809]], "sites_fractional": [["Ga", 0.994, 0.4949, 0.5895], ["Ga", 0.1597, 0.8296, 0.59], ["Ga", 0.0024, 0.0014, 0.5832], ["Ga", 0.173, 0.335, 0.5876], ["Ga", 0.336, 0.6665, 0.5888], ["Ga", 0.3314, 0.1671, 0.5877], ["Ga", 0.4951, 0.4975, 0.5849], ["Ga", 0.6681, 0.8352, 0.5856], ["Ga", 0.5003, 0.0016, 0.5845], ["Ga", 0.6667, 0.3371, 0.5871], ["Ga", 0.8316, 0.6672, 0.5852], ["Ga", 0.8353, 0.1632, 0.5887], ["N", 0.1646, 0.6637, 0.5763], ["N", 0.3295, 0.9954, 0.575], ["N", 0.1711, 0.1697, 0.5724], ["N", 0.3326, 0.5029, 0.5724], ["N", 0.5004, 0.8368, 0.5736], ["N", 0.4986, 0.3316, 0.5726], ["N", 0.6621, 0.6662, 0.5728], ["N", 0.8343, 1.0, 0.572], ["N", 0.6687, 0.1686, 0.575], ["N", 0.8318, 0.4989, 0.573], ["N", 0.0002, 0.8308, 0.5726], ["N", 0.0012, 0.331, 0.5754], ["Ga", 0.1661, 0.6659, 0.5343], ["Ga", 0.3315, 0.9989, 0.5331], ["Ga", 0.1683, 0.1683, 0.5322], ["Ga", 0.3329, 0.5004, 0.5324], ["Ga", 0.4995, 0.8328, 0.5324], ["Ga", 0.4997, 0.3329, 0.5324], ["Ga", 0.666, 0.6665, 0.5322], ["Ga", 0.8334, 0.0003, 0.532], ["Ga", 0.668, 0.1677, 0.5329], ["Ga", 0.8334, 0.4995, 0.5326], ["Ga", 0.0006, 0.8324, 0.5323], ["Ga", 0.0006, 0.3333, 0.5338], ["N", 0.0, 0.5, 0.5192], ["N", 0.1667, 0.8333, 0.5192], ["N", 0.0, 0.0, 0.5192], ["N", 0.1667, 0.3333, 0.5192], ["N", 0.3333, 0.6667, 0.5192], ["N", 0.3333, 0.1667, 0.5192], ["N", 0.5, 0.5, 0.5192], ["N", 0.6667, 0.8333, 0.5192], ["N", 0.5, 0.0, 0.5192], ["N", 0.6667, 0.3333, 0.5192], ["N", 0.8333, 0.6667, 0.5192], ["N", 0.8333, 0.1667, 0.5192], ["Ga", 0.0, 0.5, 0.4782], ["Ga", 0.1667, 0.8333, 0.4782], ["Ga", 0.0, 0.0, 0.4782], ["Ga", 0.1667, 0.3333, 0.4782], ["Ga", 0.3333, 0.6667, 0.4782], ["Ga", 0.3333, 0.1667, 0.4782], ["Ga", 0.5, 0.5, 0.4782], ["Ga", 0.6667, 0.8333, 0.4782], ["Ga", 0.5, 0.0, 0.4782], ["Ga", 0.6667, 0.3333, 0.4782], ["Ga", 0.8333, 0.6667, 0.4782], ["Ga", 0.8333, 0.1667, 0.4782], ["N", 0.1667, 0.6667, 0.4648], ["N", 0.3333, 1.0, 0.4648], ["N", 0.1667, 0.1667, 0.4648], ["N", 0.3333, 0.5, 0.4648], ["N", 0.5, 0.8333, 0.4648], ["N", 0.5, 0.3333, 0.4648], ["N", 0.6667, 0.6667, 0.4648], ["N", 0.8333, 1.0, 0.4648], ["N", 0.6667, 0.1667, 0.4648], ["N", 0.8333, 0.5, 0.4648], ["N", 0.0, 0.8333, 0.4648], ["N", 1.0, 0.3333, 0.4648], ["Ga", 0.1667, 0.6667, 0.4239], ["Ga", 0.3333, 1.0, 0.4239], ["Ga", 0.1667, 0.1667, 0.4239], ["Ga", 0.3333, 0.5, 0.4239], ["Ga", 0.5, 0.8333, 0.4239], ["Ga", 0.5, 0.3333, 0.4239], ["Ga", 0.6667, 0.6667, 0.4239], ["Ga", 0.8333, 1.0, 0.4239], ["Ga", 0.6667, 0.1667, 0.4239], ["Ga", 0.8333, 0.5, 0.4239], ["Ga", 0.0, 0.8333, 0.4239], ["Ga", 1.0, 0.3333, 0.4239], ["N", 0.0, 0.5, 0.4105], ["N", 0.1667, 0.8333, 0.4105], ["N", 0.0, 0.0, 0.4105], ["N", 0.1667, 0.3333, 0.4105], ["N", 0.3333, 0.6667, 0.4105], ["N", 0.3333, 0.1667, 0.4105], ["N", 0.5, 0.5, 0.4105], ["N", 0.6667, 0.8333, 0.4105], ["N", 0.5, 0.0, 0.4105], ["N", 0.6667, 0.3333, 0.4105], ["N", 0.8333, 0.6667, 0.4105], ["N", 0.8333, 0.1667, 0.4105], ["Ga", 0.0, 0.5, 0.3696], ["Ga", 0.1667, 0.8333, 0.3696], ["Ga", 0.0, 0.0, 0.3696], ["Ga", 0.1667, 0.3333, 0.3696], ["Ga", 0.3333, 0.6667, 0.3696], ["Ga", 0.3333, 0.1667, 0.3696], ["Ga", 0.5, 0.5, 0.3696], ["Ga", 0.6667, 0.8333, 0.3696], ["Ga", 0.5, 0.0, 0.3696], ["Ga", 0.6667, 0.3333, 0.3696], ["Ga", 0.8333, 0.6667, 0.3696], ["Ga", 0.8333, 0.1667, 0.3696], ["N", 0.1667, 0.6667, 0.3562], ["N", 0.3333, 1.0, 0.3562], ["N", 0.1667, 0.1667, 0.3562], ["N", 0.3333, 0.5, 0.3562], ["N", 0.5, 0.8333, 0.3562], ["N", 0.5, 0.3333, 0.3562], ["N", 0.6667, 0.6667, 0.3562], ["N", 0.8333, 1.0, 0.3562], ["N", 0.6667, 0.1667, 0.3562], ["N", 0.8333, 0.5, 0.3562], ["N", 0.0, 0.8333, 0.3562], ["N", 1.0, 0.3333, 0.3562], ["H", 0.3333, 1.0, 0.3348], ["H", 0.1667, 0.1667, 0.3348], ["H", 0.3333, 0.5, 0.3348], ["H", 0.5, 0.8333, 0.3348], ["H", 0.6667, 0.6667, 0.3348], ["H", 0.6667, 0.1667, 0.3348], ["H", 0.8333, 0.5, 0.3348], ["H", 0.0, 0.8333, 0.3348], ["H", 1.0, 0.3333, 0.3348], ["Ga", 0.0025, 0.4993, 0.999], ["Ga", 0.1731, 0.8297, 0.9999], ["Ga", 0.0051, 0.9958, 0.0018], ["Ga", 0.1608, 0.3264, 0.0018], ["Ga", 0.3314, 0.6661, 0.0001], ["Ga", 0.3421, 0.1759, 0.0002], ["Ga", 0.5005, 0.5014, 0.0014], ["Ga", 0.6699, 0.8387, 0.0003], ["Ga", 0.5007, 0.9987, 0.0009], ["Ga", 0.6631, 0.3295, 0.0001], ["Ga", 0.8366, 0.6668, 0.0063], ["Ga", 0.8343, 0.1701, 0.0018], ["N", 0.1638, 0.6615, 0.0146], ["N", 0.3366, 0.0055, 0.0123], ["N", 0.1717, 0.1642, 0.0138], ["N", 0.3297, 0.4966, 0.013], ["N", 0.5011, 0.8309, 0.014], ["N", 0.5037, 0.338, 0.0148], ["N", 0.6698, 0.6709, 0.0124], ["N", 0.8386, 0.0026, 0.0139], ["N", 0.6673, 0.1674, 0.0144], ["N", 0.8324, 0.4971, 0.0124], ["N", 0.0058, 0.8297, 0.0143], ["N", 0.9991, 0.3333, 0.0143], ["Ga", 0.1661, 0.6656, 0.0546], ["Ga", 0.334, 0.001, 0.054], ["Ga", 0.1681, 0.1667, 0.0547], ["Ga", 0.3323, 0.5, 0.0542], ["Ga", 0.4997, 0.8328, 0.0545], ["Ga", 0.5004, 0.3334, 0.055], ["Ga", 0.6658, 0.6675, 0.055], ["Ga", 0.8339, 0.0006, 0.0546], ["Ga", 0.6667, 0.1666, 0.0548], ["Ga", 0.8335, 0.4977, 0.0546], ["Ga", 0.0025, 0.834, 0.0554], ["Ga", 0.9998, 0.3336, 0.0548], ["N", 0.0, 0.5, 0.0677], ["N", 0.1667, 0.8333, 0.0677], ["N", 0.0, 0.0, 0.0677], ["N", 0.1667, 0.3333, 0.0677], ["N", 0.3333, 0.6667, 0.0677], ["N", 0.3333, 0.1667, 0.0677], ["N", 0.5, 0.5, 0.0677], ["N", 0.6667, 0.8333, 0.0677], ["N", 0.5, 0.0, 0.0677], ["N", 0.6667, 0.3333, 0.0677], ["N", 0.8333, 0.6667, 0.0677], ["N", 0.8333, 0.1667, 0.0677], ["Ga", 0.0, 0.5, 0.1086], ["Ga", 0.1667, 0.8333, 0.1086], ["Ga", 0.0, 0.0, 0.1086], ["Ga", 0.1667, 0.3333, 0.1086], ["Ga", 0.3333, 0.6667, 0.1086], ["Ga", 0.3333, 0.1667, 0.1086], ["Ga", 0.5, 0.5, 0.1086], ["Ga", 0.6667, 0.8333, 0.1086], ["Ga", 0.5, 0.0, 0.1086], ["Ga", 0.6667, 0.3333, 0.1086], ["Ga", 0.8333, 0.6667, 0.1086], ["Ga", 0.8333, 0.1667, 0.1086], ["N", 0.1667, 0.6667, 0.122], ["N", 0.3333, 1.0, 0.122], ["N", 0.1667, 0.1667, 0.122], ["N", 0.3333, 0.5, 0.122], ["N", 0.5, 0.8333, 0.122], ["N", 0.5, 0.3333, 0.122], ["N", 0.6667, 0.6667, 0.122], ["N", 0.8333, 1.0, 0.122], ["N", 0.6667, 0.1667, 0.122], ["N", 0.8333, 0.5, 0.122], ["N", 0.0, 0.8333, 0.122], ["N", 1.0, 0.3333, 0.122], ["Ga", 0.1667, 0.6667, 0.163], ["Ga", 0.3333, 1.0, 0.163], ["Ga", 0.1667, 0.1667, 0.163], ["Ga", 0.3333, 0.5, 0.163], ["Ga", 0.5, 0.8333, 0.163], ["Ga", 0.5, 0.3333, 0.163], ["Ga", 0.6667, 0.6667, 0.163], ["Ga", 0.8333, 1.0, 0.163], ["Ga", 0.6667, 0.1667, 0.163], ["Ga", 0.8333, 0.5, 0.163], ["Ga", 0.0, 0.8333, 0.163], ["Ga", 1.0, 0.3333, 0.163], ["N", 0.0, 0.5, 0.1764], ["N", 0.1667, 0.8333, 0.1764], ["N", 0.0, 0.0, 0.1764], ["N", 0.1667, 0.3333, 0.1764], ["N", 0.3333, 0.6667, 0.1764], ["N", 0.3333, 0.1667, 0.1764], ["N", 0.5, 0.5, 0.1764], ["N", 0.6667, 0.8333, 0.1764], ["N", 0.5, 0.0, 0.1764], ["N", 0.6667, 0.3333, 0.1764], ["N", 0.8333, 0.6667, 0.1764], ["N", 0.8333, 0.1667, 0.1764], ["Ga", 0.0, 0.5, 0.2173], ["Ga", 0.1667, 0.8333, 0.2173], ["Ga", 0.0, 0.0, 0.2173], ["Ga", 0.1667, 0.3333, 0.2173], ["Ga", 0.3333, 0.6667, 0.2173], ["Ga", 0.3333, 0.1667, 0.2173], ["Ga", 0.5, 0.5, 0.2173], ["Ga", 0.6667, 0.8333, 0.2173], ["Ga", 0.5, 0.0, 0.2173], ["Ga", 0.6667, 0.3333, 0.2173], ["Ga", 0.8333, 0.6667, 0.2173], ["Ga", 0.8333, 0.1667, 0.2173], ["N", 0.1667, 0.6667, 0.2307], ["N", 0.3333, 1.0, 0.2307], ["N", 0.1667, 0.1667, 0.2307], ["N", 0.3333, 0.5, 0.2307], ["N", 0.5, 0.8333, 0.2307], ["N", 0.5, 0.3333, 0.2307], ["N", 0.6667, 0.6667, 0.2307], ["N", 0.8333, 1.0, 0.2307], ["N", 0.6667, 0.1667, 0.2307], ["N", 0.8333, 0.5, 0.2307], ["N", 0.0, 0.8333, 0.2307], ["N", 1.0, 0.3333, 0.2307], ["H", 0.3333, 1.0, 0.252], ["H", 0.1667, 0.1667, 0.252], ["H", 0.3333, 0.5, 0.252], ["H", 0.5, 0.8333, 0.252], ["H", 0.6667, 0.6667, 0.252], ["H", 0.6667, 0.1667, 0.252], ["H", 0.8333, 0.5, 0.252], ["H", 0.0, 0.8333, 0.252], ["H", 1.0, 0.3333, 0.252], ["O", 0.4871, 0.4983, 0.9632], ["Hf", 0.9023, 0.0372, 0.9432], ["B", 0.3895, 0.8191, 0.854], ["B", 0.7959, 0.9889, 0.6346], ["O", 0.0474, 0.3018, 0.7349], ["B", 0.3297, 0.4678, 0.6863], ["B", 0.3479, 0.4013, 0.6373], ["O", 0.5747, 0.9273, 0.6651], ["O", 0.8799, 0.8689, 0.8354], ["B", 0.9199, 0.4763, 0.6516], ["B", 0.4338, 0.2587, 0.7732], ["B", 0.9446, 0.1798, 0.7235], ["O", 0.6223, 0.2082, 0.8101], ["B", 0.4989, 0.1871, 0.6302], ["O", 0.0932, 0.7917, 0.8955], ["B", 0.6638, 0.0051, 0.9607], ["B", 0.3622, 0.5555, 0.7694], ["O", 0.9198, 0.443, 0.6244], ["O", 0.9713, 0.5978, 0.9267], ["O", 0.2599, 0.711, 0.8499], ["O", 0.2867, 0.3684, 0.9344], ["O", 0.7643, 0.5487, 0.735], ["O", 0.2161, 0.71, 0.9223], ["O", 0.0486, 0.0115, 0.6195], ["O", 0.8115, 0.1552, 0.7272], ["O", 0.0834, 0.0859, 0.8272], ["B", 0.8048, 0.0294, 0.8869], ["Hf", 0.518, 0.7309, 0.6556], ["O", 0.3728, 0.9419, 0.7812], ["O", 0.814, 0.4823, 0.6651], ["B", 0.2697, 0.7428, 0.7178], ["B", 0.0509, 0.5885, 0.7772], ["O", 0.9862, 0.9546, 0.9645], ["O", 0.6712, 0.7319, 0.8603], ["O", 0.5239, 0.0753, 0.6362], ["O", 0.8188, 0.1973, 0.8287], ["O", 0.0477, 0.2285, 0.9191], ["B", 0.4948, 0.0866, 0.8656], ["B", 0.1868, 0.3942, 0.7319], ["O", 0.5668, 0.2722, 0.7672], ["O", 0.0475, 0.9074, 0.6621], ["O", 0.5416, 0.9974, 0.9637], ["O", 0.859, 0.7638, 0.7115], ["O", 0.3683, 0.1591, 0.6253], ["O", 0.6316, 0.3042, 0.9625], ["O", 0.6241, 0.6058, 0.795], ["B", 0.8068, 0.7689, 0.8552], ["O", 0.9696, 0.5874, 0.7579], ["O", 0.3514, 0.8442, 0.699], ["O", 0.0937, 0.2487, 0.9657], ["O", 0.5108, 0.077, 0.6864], ["O", 0.2243, 0.3455, 0.6243], ["B", 0.4307, 0.4281, 0.8541], ["O", 0.7331, 0.7301, 0.7534], ["O", 0.3636, 0.2434, 0.7439], ["O", 0.6916, 0.8934, 0.9612], ["O", 0.7072, 0.9623, 0.8674], ["B", 0.6143, 0.6505, 0.7687], ["B", 0.3772, 0.907, 0.7541], ["O", 0.257, 0.389, 0.709], ["O", 0.339, 0.1376, 0.7894], ["O", 0.8104, 0.6604, 0.6226], ["O", 0.747, 0.2167, 0.7693], ["O", 0.2443, 0.0918, 0.7023], ["O", 0.796, 0.1317, 0.9618], ["O", 0.9686, 0.0821, 0.7122], ["B", 0.6432, 0.2314, 0.7818], ["O", 0.0972, 0.7454, 0.6772], ["O", 0.4415, 0.1527, 0.8814], ["O", 0.3523, 0.5715, 0.7973], ["O", 0.6366, 0.6516, 0.6679], ["Hf", 0.0232, 0.9463, 0.7058], ["B", 0.9578, 0.2684, 0.8226], ["B", 0.9561, 0.2707, 0.9065], ["B", 0.476, 0.281, 0.8913], ["O", 0.9627, 0.3893, 0.9142], ["O", 0.6293, 0.159, 0.8568], ["B", 0.0975, 0.6233, 0.6837], ["Hf", 0.6779, 0.5265, 0.6473], ["B", 0.5224, 0.4749, 0.8042], ["O", 0.3883, 0.2496, 0.9601], ["O", 0.0893, 0.9289, 0.8597], ["O", 0.1423, 0.8061, 0.6283], ["O", 0.0823, 0.9274, 0.7439], ["B", 0.3901, 0.3798, 0.9517], ["O", 0.0459, 0.3818, 0.8375], ["O", 0.6892, 0.862, 0.6241], ["O", 0.3134, 0.6728, 0.963], ["O", 0.8321, 0.3785, 0.7317], ["O", 0.8792, 0.9725, 0.6551], ["O", 0.4118, 0.9455, 0.8629], ["O", 0.6159, 0.3178, 0.626], ["B", 0.6255, 0.8262, 0.8586], ["O", 0.4809, 0.4729, 0.6241], ["O", 0.9782, 0.4486, 0.9625], ["B", 0.0918, 0.7, 0.914], ["B", 0.5383, 0.0252, 0.6621], ["O", 0.2034, 0.817, 0.9635], ["B", 0.693, 0.1884, 0.8311], ["O", 0.1558, 0.6235, 0.7093], ["B", 0.018, 0.8096, 0.8753], ["O", 0.3572, 0.3944, 0.666], ["O", 0.0061, 0.2166, 0.8017], ["B", 0.442, 0.9795, 0.7066], ["O", 0.8547, 0.1719, 0.8905], ["B", 0.2896, 0.0003, 0.7874], ["B", 0.9884, 0.9647, 0.6438], ["O", 0.5282, 0.3092, 0.919], ["B", 0.0982, 0.8161, 0.6534], ["O", 0.3868, 0.679, 0.6249], ["B", 0.3092, 0.1721, 0.7224], ["O", 0.2423, 0.4786, 0.7546], ["O", 0.3766, 0.6056, 0.6842], ["O", 0.8424, 0.9605, 0.906], ["O", 0.4939, 0.7837, 0.8501], ["O", 0.4911, 0.6237, 0.7568], ["B", 0.7856, 0.6838, 0.7329], ["O", 0.8757, 0.7222, 0.8723], ["O", 0.4396, 0.3789, 0.7853], ["B", 0.0377, 0.1135, 0.8023], ["O", 0.2969, 0.7695, 0.746], ["Hf", 0.2352, 0.5416, 0.83], ["B", 0.0811, 0.9583, 0.771], ["B", 0.851, 0.5014, 0.7408], ["B", 0.5253, 0.2833, 0.9462], ["B", 0.971, 0.4792, 0.9353], ["O", 0.4541, 0.3775, 0.8793], ["O", 0.146, 0.9128, 0.7901], ["O", 0.8265, 0.1159, 0.6257], ["B", 0.021, 0.9594, 0.8395], ["O", 0.0232, 0.0381, 0.7788], ["O", 0.037, 0.5073, 0.6682], ["O", 0.5174, 0.4449, 0.8323], ["O", 0.3308, 0.4641, 0.8536], ["B", 0.1501, 0.2932, 0.9399], ["B", 0.2483, 0.7352, 0.9502], ["O", 0.4549, 0.0106, 0.7348], ["O", 0.1133, 0.5882, 0.7985], ["B", 0.795, 0.2504, 0.7425]]}, "structure_after_r2scan": {"lattice_angstrom": [[9.567, 5.524, 0.0], [-9.567, 5.524, 0.0], [0.0, 0.0, 47.809]], "sites_fractional": [["Ga", 0.9952, 0.4951, 0.5891], ["Ga", 0.1606, 0.8311, 0.59], ["Ga", 0.0014, 0.0005, 0.5828], ["Ga", 0.1724, 0.3349, 0.5872], ["Ga", 0.338, 0.6669, 0.5885], ["Ga", 0.3304, 0.1665, 0.5868], ["Ga", 0.4949, 0.4968, 0.5856], ["Ga", 0.6686, 0.8357, 0.5862], ["Ga", 0.5008, 0.0023, 0.587], ["Ga", 0.6679, 0.3367, 0.5867], ["Ga", 0.8305, 0.6658, 0.5851], ["Ga", 0.8353, 0.1638, 0.5883], ["N", 0.1661, 0.6647, 0.5764], ["N", 0.3305, 0.9956, 0.5749], ["N", 0.1702, 0.1692, 0.5721], ["N", 0.3334, 0.5026, 0.5723], ["N", 0.502, 0.8389, 0.5739], ["N", 0.4994, 0.3319, 0.5725], ["N", 0.6614, 0.6662, 0.573], ["N", 0.8339, 0.9999, 0.5719], ["N", 0.6685, 0.1681, 0.5748], ["N", 0.8326, 0.4986, 0.5728], ["N", 0.9995, 0.8297, 0.5726], ["N", 0.0016, 0.3311, 0.5749], ["Ga", 0.1664, 0.6662, 0.5344], ["Ga", 0.3323, 0.9987, 0.5334], ["Ga", 0.1683, 0.1684, 0.5321], ["Ga", 0.3332, 0.5005, 0.5324], ["Ga", 0.5, 0.834, 0.533], ["Ga", 0.4999, 0.3332, 0.5325], ["Ga", 0.6656, 0.6666, 0.5325], ["Ga", 0.833, 0.0002, 0.532], ["Ga", 0.6673, 0.167, 0.5332], ["Ga", 0.8334, 0.4994, 0.5326], ["Ga", 0.0005, 0.8321, 0.5324], ["Ga", 0.0005, 0.3331, 0.5337], ["N", 0.0, 0.5, 0.5192], ["N", 0.1667, 0.8333, 0.5192], ["N", 0.0, 0.0, 0.5192], ["N", 0.1667, 0.3333, 0.5192], ["N", 0.3333, 0.6667, 0.5192], ["N", 0.3333, 0.1667, 0.5192], ["N", 0.5, 0.5, 0.5192], ["N", 0.6667, 0.8333, 0.5192], ["N", 0.5, 0.0, 0.5192], ["N", 0.6667, 0.3333, 0.5192], ["N", 0.8333, 0.6667, 0.5192], ["N", 0.8333, 0.1667, 0.5192], ["Ga", 0.0, 0.5, 0.4782], ["Ga", 0.1667, 0.8333, 0.4782], ["Ga", 0.0, 0.0, 0.4782], ["Ga", 0.1667, 0.3333, 0.4782], ["Ga", 0.3333, 0.6667, 0.4782], ["Ga", 0.3333, 0.1667, 0.4782], ["Ga", 0.5, 0.5, 0.4782], ["Ga", 0.6667, 0.8333, 0.4782], ["Ga", 0.5, 0.0, 0.4782], ["Ga", 0.6667, 0.3333, 0.4782], ["Ga", 0.8333, 0.6667, 0.4782], ["Ga", 0.8333, 0.1667, 0.4782], ["N", 0.1667, 0.6667, 0.4648], ["N", 0.3333, 1.0, 0.4648], ["N", 0.1667, 0.1667, 0.4648], ["N", 0.3333, 0.5, 0.4648], ["N", 0.5, 0.8333, 0.4648], ["N", 0.5, 0.3333, 0.4648], ["N", 0.6667, 0.6667, 0.4648], ["N", 0.8333, 1.0, 0.4648], ["N", 0.6667, 0.1667, 0.4648], ["N", 0.8333, 0.5, 0.4648], ["N", 0.0, 0.8333, 0.4648], ["N", 1.0, 0.3333, 0.4648], ["Ga", 0.1667, 0.6667, 0.4239], ["Ga", 0.3333, 1.0, 0.4239], ["Ga", 0.1667, 0.1667, 0.4239], ["Ga", 0.3333, 0.5, 0.4239], ["Ga", 0.5, 0.8333, 0.4239], ["Ga", 0.5, 0.3333, 0.4239], ["Ga", 0.6667, 0.6667, 0.4239], ["Ga", 0.8333, 1.0, 0.4239], ["Ga", 0.6667, 0.1667, 0.4239], ["Ga", 0.8333, 0.5, 0.4239], ["Ga", 0.0, 0.8333, 0.4239], ["Ga", 1.0, 0.3333, 0.4239], ["N", 0.0, 0.5, 0.4105], ["N", 0.1667, 0.8333, 0.4105], ["N", 0.0, 0.0, 0.4105], ["N", 0.1667, 0.3333, 0.4105], ["N", 0.3333, 0.6667, 0.4105], ["N", 0.3333, 0.1667, 0.4105], ["N", 0.5, 0.5, 0.4105], ["N", 0.6667, 0.8333, 0.4105], ["N", 0.5, 0.0, 0.4105], ["N", 0.6667, 0.3333, 0.4105], ["N", 0.8333, 0.6667, 0.4105], ["N", 0.8333, 0.1667, 0.4105], ["Ga", 0.0, 0.5, 0.3696], ["Ga", 0.1667, 0.8333, 0.3696], ["Ga", 0.0, 0.0, 0.3696], ["Ga", 0.1667, 0.3333, 0.3696], ["Ga", 0.3333, 0.6667, 0.3696], ["Ga", 0.3333, 0.1667, 0.3696], ["Ga", 0.5, 0.5, 0.3696], ["Ga", 0.6667, 0.8333, 0.3696], ["Ga", 0.5, 0.0, 0.3696], ["Ga", 0.6667, 0.3333, 0.3696], ["Ga", 0.8333, 0.6667, 0.3696], ["Ga", 0.8333, 0.1667, 0.3696], ["N", 0.1667, 0.6667, 0.3562], ["N", 0.3333, 1.0, 0.3562], ["N", 0.1667, 0.1667, 0.3562], ["N", 0.3333, 0.5, 0.3562], ["N", 0.5, 0.8333, 0.3562], ["N", 0.5, 0.3333, 0.3562], ["N", 0.6667, 0.6667, 0.3562], ["N", 0.8333, 1.0, 0.3562], ["N", 0.6667, 0.1667, 0.3562], ["N", 0.8333, 0.5, 0.3562], ["N", 0.0, 0.8333, 0.3562], ["N", 1.0, 0.3333, 0.3562], ["H", 0.3333, 1.0, 0.3348], ["H", 0.1667, 0.1667, 0.3348], ["H", 0.3333, 0.5, 0.3348], ["H", 0.5, 0.8333, 0.3348], ["H", 0.6667, 0.6667, 0.3348], ["H", 0.6667, 0.1667, 0.3348], ["H", 0.8333, 0.5, 0.3348], ["H", 0.0, 0.8333, 0.3348], ["H", 1.0, 0.3333, 0.3348], ["Ga", 0.0004, 0.5006, 0.9988], ["Ga", 0.1728, 0.831, 0.9993], ["Ga", 0.0042, 0.997, 0.001], ["Ga", 0.1599, 0.3281, 0.001], ["Ga", 0.3304, 0.6667, 0.9993], ["Ga", 0.34, 0.1767, 0.9994], ["Ga", 0.4988, 0.5014, 0.0005], ["Ga", 0.6689, 0.8398, 0.9997], ["Ga", 0.4992, 0.9995, 0.0002], ["Ga", 0.6612, 0.3296, 0.9992], ["Ga", 0.8357, 0.6676, 0.0056], ["Ga", 0.8332, 0.1717, 0.0013], ["N", 0.1632, 0.6627, 0.0144], ["N", 0.336, 0.0069, 0.0121], ["N", 0.1702, 0.1657, 0.0134], ["N", 0.329, 0.4977, 0.0128], ["N", 0.5001, 0.8317, 0.0137], ["N", 0.5023, 0.3386, 0.0144], ["N", 0.6684, 0.6714, 0.0119], ["N", 0.8378, 0.0036, 0.0137], ["N", 0.6662, 0.1682, 0.0141], ["N", 0.83, 0.4975, 0.0124], ["N", 0.0052, 0.8309, 0.0138], ["N", 0.9984, 0.3345, 0.014], ["Ga", 0.1661, 0.6657, 0.0543], ["Ga", 0.3341, 0.0015, 0.0537], ["Ga", 0.168, 0.1669, 0.0544], ["Ga", 0.332, 0.5, 0.0539], ["Ga", 0.4995, 0.8329, 0.0542], ["Ga", 0.5003, 0.3335, 0.0546], ["Ga", 0.6655, 0.6675, 0.0547], ["Ga", 0.8338, 0.0008, 0.0544], ["Ga", 0.6664, 0.1667, 0.0545], ["Ga", 0.833, 0.4977, 0.0544], ["Ga", 0.0025, 0.8342, 0.055], ["Ga", 0.9997, 0.3337, 0.0546], ["N", 0.0, 0.5, 0.0677], ["N", 0.1667, 0.8333, 0.0677], ["N", 0.0, 0.0, 0.0677], ["N", 0.1667, 0.3333, 0.0677], ["N", 0.3333, 0.6667, 0.0677], ["N", 0.3333, 0.1667, 0.0677], ["N", 0.5, 0.5, 0.0677], ["N", 0.6667, 0.8333, 0.0677], ["N", 0.5, 0.0, 0.0677], ["N", 0.6667, 0.3333, 0.0677], ["N", 0.8333, 0.6667, 0.0677], ["N", 0.8333, 0.1667, 0.0677], ["Ga", 0.0, 0.5, 0.1086], ["Ga", 0.1667, 0.8333, 0.1086], ["Ga", 0.0, 0.0, 0.1086], ["Ga", 0.1667, 0.3333, 0.1086], ["Ga", 0.3333, 0.6667, 0.1086], ["Ga", 0.3333, 0.1667, 0.1086], ["Ga", 0.5, 0.5, 0.1086], ["Ga", 0.6667, 0.8333, 0.1086], ["Ga", 0.5, 0.0, 0.1086], ["Ga", 0.6667, 0.3333, 0.1086], ["Ga", 0.8333, 0.6667, 0.1086], ["Ga", 0.8333, 0.1667, 0.1086], ["N", 0.1667, 0.6667, 0.122], ["N", 0.3333, 1.0, 0.122], ["N", 0.1667, 0.1667, 0.122], ["N", 0.3333, 0.5, 0.122], ["N", 0.5, 0.8333, 0.122], ["N", 0.5, 0.3333, 0.122], ["N", 0.6667, 0.6667, 0.122], ["N", 0.8333, 1.0, 0.122], ["N", 0.6667, 0.1667, 0.122], ["N", 0.8333, 0.5, 0.122], ["N", 0.0, 0.8333, 0.122], ["N", 1.0, 0.3333, 0.122], ["Ga", 0.1667, 0.6667, 0.163], ["Ga", 0.3333, 1.0, 0.163], ["Ga", 0.1667, 0.1667, 0.163], ["Ga", 0.3333, 0.5, 0.163], ["Ga", 0.5, 0.8333, 0.163], ["Ga", 0.5, 0.3333, 0.163], ["Ga", 0.6667, 0.6667, 0.163], ["Ga", 0.8333, 1.0, 0.163], ["Ga", 0.6667, 0.1667, 0.163], ["Ga", 0.8333, 0.5, 0.163], ["Ga", 0.0, 0.8333, 0.163], ["Ga", 1.0, 0.3333, 0.163], ["N", 0.0, 0.5, 0.1764], ["N", 0.1667, 0.8333, 0.1764], ["N", 0.0, 0.0, 0.1764], ["N", 0.1667, 0.3333, 0.1764], ["N", 0.3333, 0.6667, 0.1764], ["N", 0.3333, 0.1667, 0.1764], ["N", 0.5, 0.5, 0.1764], ["N", 0.6667, 0.8333, 0.1764], ["N", 0.5, 0.0, 0.1764], ["N", 0.6667, 0.3333, 0.1764], ["N", 0.8333, 0.6667, 0.1764], ["N", 0.8333, 0.1667, 0.1764], ["Ga", 0.0, 0.5, 0.2173], ["Ga", 0.1667, 0.8333, 0.2173], ["Ga", 0.0, 0.0, 0.2173], ["Ga", 0.1667, 0.3333, 0.2173], ["Ga", 0.3333, 0.6667, 0.2173], ["Ga", 0.3333, 0.1667, 0.2173], ["Ga", 0.5, 0.5, 0.2173], ["Ga", 0.6667, 0.8333, 0.2173], ["Ga", 0.5, 0.0, 0.2173], ["Ga", 0.6667, 0.3333, 0.2173], ["Ga", 0.8333, 0.6667, 0.2173], ["Ga", 0.8333, 0.1667, 0.2173], ["N", 0.1667, 0.6667, 0.2307], ["N", 0.3333, 1.0, 0.2307], ["N", 0.1667, 0.1667, 0.2307], ["N", 0.3333, 0.5, 0.2307], ["N", 0.5, 0.8333, 0.2307], ["N", 0.5, 0.3333, 0.2307], ["N", 0.6667, 0.6667, 0.2307], ["N", 0.8333, 1.0, 0.2307], ["N", 0.6667, 0.1667, 0.2307], ["N", 0.8333, 0.5, 0.2307], ["N", 0.0, 0.8333, 0.2307], ["N", 1.0, 0.3333, 0.2307], ["H", 0.3333, 1.0, 0.252], ["H", 0.1667, 0.1667, 0.252], ["H", 0.3333, 0.5, 0.252], ["H", 0.5, 0.8333, 0.252], ["H", 0.6667, 0.6667, 0.252], ["H", 0.6667, 0.1667, 0.252], ["H", 0.8333, 0.5, 0.252], ["H", 0.0, 0.8333, 0.252], ["H", 1.0, 0.3333, 0.252], ["O", 0.4802, 0.4964, 0.9625], ["Hf", 0.9057, 0.0467, 0.9429], ["B", 0.3566, 0.8, 0.8583], ["B", 0.8014, 0.9935, 0.6352], ["O", 0.04, 0.3277, 0.737], ["B", 0.3194, 0.4756, 0.6863], ["B", 0.343, 0.4022, 0.6376], ["O", 0.5759, 0.932, 0.6628], ["O", 0.8557, 0.8835, 0.8438], ["B", 0.9227, 0.4732, 0.6513], ["B", 0.4138, 0.2788, 0.7744], ["B", 0.9394, 0.2006, 0.7267], ["O", 0.5823, 0.2059, 0.8124], ["B", 0.4933, 0.1839, 0.6287], ["O", 0.0963, 0.8088, 0.8978], ["B", 0.663, 0.0063, 0.9605], ["B", 0.3665, 0.5755, 0.7697], ["O", 0.9247, 0.4416, 0.6239], ["O", 0.9657, 0.6099, 0.9277], ["O", 0.233, 0.6937, 0.8496], ["O", 0.2839, 0.3675, 0.9326], ["O", 0.7687, 0.5629, 0.7258], ["O", 0.2078, 0.7062, 0.9222], ["O", 0.0432, 0.0094, 0.619], ["O", 0.8036, 0.1591, 0.7332], ["O", 0.0586, 0.0797, 0.8268], ["B", 0.7838, 0.0351, 0.89], ["Hf", 0.5213, 0.7323, 0.6561], ["O", 0.3691, 0.9763, 0.7774], ["O", 0.8131, 0.4737, 0.6642], ["B", 0.2663, 0.7578, 0.7167], ["B", 0.0068, 0.5648, 0.7788], ["O", 0.9906, 0.9623, 0.9635], ["O", 0.6549, 0.737, 0.8698], ["O", 0.5158, 0.0651, 0.6312], ["O", 0.7953, 0.2407, 0.8334], ["O", 0.042, 0.2431, 0.9183], ["B", 0.4549, 0.068, 0.8682], ["B", 0.1807, 0.4136, 0.7324], ["O", 0.548, 0.2911, 0.7696], ["O", 0.0596, 0.9227, 0.6626], ["O", 0.5393, 0.9959, 0.9631], ["O", 0.8499, 0.7909, 0.7087], ["O", 0.3642, 0.1594, 0.6246], ["O", 0.6248, 0.3015, 0.9619], ["O", 0.6288, 0.6094, 0.7947], ["B", 0.7919, 0.7831, 0.864], ["O", 0.9221, 0.5683, 0.7609], ["O", 0.3437, 0.8542, 0.6964], ["O", 0.0939, 0.258, 0.9647], ["O", 0.4997, 0.0811, 0.6808], ["O", 0.2213, 0.3459, 0.6238], ["B", 0.4228, 0.4295, 0.8538], ["O", 0.7375, 0.7256, 0.7527], ["O", 0.3608, 0.2831, 0.7439], ["O", 0.6934, 0.8967, 0.9609], ["O", 0.6724, 0.962, 0.8738], ["B", 0.6192, 0.655, 0.7685], ["B", 0.3728, 0.9339, 0.751], ["O", 0.2384, 0.3984, 0.7083], ["O", 0.307, 0.1509, 0.7864], ["O", 0.7992, 0.6438, 0.622], ["O", 0.7101, 0.2117, 0.7723], ["O", 0.2412, 0.1192, 0.7036], ["O", 0.7936, 0.1349, 0.9616], ["O", 0.9697, 0.1144, 0.7122], ["B", 0.6114, 0.2359, 0.7845], ["O", 0.0848, 0.741, 0.6762], ["O", 0.4022, 0.1363, 0.8839], ["O", 0.351, 0.598, 0.7971], ["O", 0.6344, 0.6478, 0.6673], ["Hf", 0.0175, 0.9736, 0.7053], ["B", 0.9172, 0.2518, 0.8242], ["B", 0.9421, 0.2792, 0.9075], ["B", 0.4524, 0.2711, 0.8916], ["O", 0.9528, 0.4013, 0.914], ["O", 0.5874, 0.1447, 0.8586], ["B", 0.0937, 0.6251, 0.6836], ["Hf", 0.6733, 0.517, 0.6483], ["B", 0.5215, 0.4887, 0.806], ["O", 0.3808, 0.2477, 0.9597], ["O", 0.0763, 0.9452, 0.8635], ["O", 0.1424, 0.8126, 0.6282], ["O", 0.0684, 0.9428, 0.7429], ["B", 0.384, 0.378, 0.9508], ["O", 0.039, 0.3558, 0.8342], ["O", 0.7004, 0.8642, 0.6244], ["O", 0.3114, 0.6706, 0.9622], ["O", 0.7895, 0.3644, 0.7328], ["O", 0.8876, 0.9838, 0.6562], ["O", 0.374, 0.9274, 0.8654], ["O", 0.613, 0.3119, 0.6255], ["B", 0.5965, 0.8204, 0.8674], ["O", 0.4766, 0.4654, 0.6244], ["O", 0.9696, 0.4534, 0.9624], ["B", 0.0877, 0.7101, 0.9151], ["B", 0.5327, 0.0228, 0.6585], ["O", 0.2076, 0.821, 0.9631], ["B", 0.6569, 0.1946, 0.8338], ["O", 0.1547, 0.6333, 0.7093], ["B", 0.0119, 0.8282, 0.8798], ["O", 0.3481, 0.4012, 0.6663], ["O", 0.9125, 0.1548, 0.8054], ["B", 0.4327, 0.9917, 0.7028], ["O", 0.8329, 0.177, 0.8937], ["B", 0.2729, 0.0169, 0.7849], ["B", 0.9953, 0.9734, 0.6445], ["O", 0.5185, 0.3064, 0.9186], ["B", 0.099, 0.8223, 0.6537], ["O", 0.3991, 0.6799, 0.6239], ["B", 0.3029, 0.2033, 0.7235], ["O", 0.2493, 0.5013, 0.7538], ["O", 0.373, 0.6146, 0.6836], ["O", 0.8414, 0.9725, 0.9062], ["O", 0.4624, 0.7657, 0.86], ["O", 0.4968, 0.6351, 0.7573], ["B", 0.785, 0.6958, 0.7289], ["O", 0.8693, 0.7402, 0.8793], ["O", 0.4192, 0.3925, 0.7894], ["B", 0.986, 0.0871, 0.8037], ["O", 0.2959, 0.7942, 0.7443], ["Hf", 0.2177, 0.5309, 0.8282], ["B", 0.0585, 0.9598, 0.7706], ["B", 0.8214, 0.4947, 0.7395], ["B", 0.5182, 0.2812, 0.9456], ["B", 0.9628, 0.4889, 0.9355], ["O", 0.4394, 0.3703, 0.8788], ["O", 0.1324, 0.919, 0.7882], ["O", 0.8284, 0.1176, 0.6252], ["B", 0.9997, 0.9698, 0.844], ["O", 0.9843, 0.0226, 0.7794], ["O", 0.0404, 0.5088, 0.668], ["O", 0.5256, 0.4669, 0.8343], ["O", 0.3168, 0.4554, 0.8514], ["B", 0.1476, 0.3026, 0.9385], ["B", 0.2463, 0.7343, 0.9497], ["O", 0.4474, 0.0327, 0.7303], ["O", 0.0812, 0.5629, 0.7978], ["B", 0.7668, 0.2455, 0.7463]]}, "definitions": "The barrier for holes is the channel's valence edge less the insulator's, and that for electrons is the insulator's conduction edge less the channel's. By our own rule, the glass's valence edge passes over one filled level for every 20 anions, which in oxides usually puts it 0.2 to 0.7 eV under the highest, and with nitrogen can put it further. Its conduction edge passes over up to as many empty levels that are spread over fewer than ten atoms.", "notes_on_the_results": {"known_limit": "Against 12 measured cases on GaN and SiC, ten of this method's conduction edges were within about 0.8 eV, as often high as low. MgO's was about 3 eV too low, and that of an oxide of Al and Ti 1.5 eV too high. So a change in the barrier for electrons between insulators was no better than predicting none. "}, "run_times": ["r²SCAN and HSE06 on the channel's crystal (4 atoms): 11 s on 16 vCPUs (Intel Xeon).", "melt, quench and vibrations of the glass with PET-MAD, 6 runs (125 atoms): 3,006 to 3,530 s each on 4 vCPUs (AMD EPYC, Intel Xeon).", "r²SCAN relaxation of the glass in the DFT code, 6 runs (125 atoms): 363 to 659 s each on 16 vCPUs (AMD EPYC).", "levels of the glass in the DFT code, once with HSE06 and twice with dielectric-dependent PBE0, 6 runs (125 atoms): 236 to 703 s each on 16 vCPUs (AMD EPYC, Intel Xeon).", "melt and quench of the insulator on the channel with PET-MAD, 10 runs (307 atoms): 1,235 to 3,859 s each on 16 vCPUs (AMD EPYC).", "r²SCAN relaxation of the stack in the DFT code, 10 runs (397 atoms): 432 to 1,212 s each on 16 vCPUs (AMD EPYC, Intel Xeon)."]}